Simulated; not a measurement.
{"formula": "TbAgPb", "space_group": "P6_3mc", "property": "electric field gradients and quadrupole couplings", "method": {"name": "r²SCAN", "program": "our DFT code", "known_error": "In our tests on 74 crystals, 83 quadrupole couplings of various elements lay typically 10% from the measured ones, and within 25% four times in five, though small ones can be far off."}, "notes": ["The gradients are for atoms at rest. Vzz is the tensor's principal value of largest size.", "Spin–orbit coupling is left out, which can move the gradients at and beside Pb. In our tests it moved some heavy elements' by next to nothing, and Bi's in Bi₂Se₃ by over half.", "We haven't compared a gradient at Pb with measurement, so the known error doesn't cover it.", "In our tests on five metals of lanthanides with 4f in the core, each relaxed in both codes, our DFT code's and VASP's gradients at atoms other than the lanthanide and Pt differed by up to a quarter, and small ones and their asymmetries by more.", "The remaining notes are on the crystal's structure and ground state.", "Tb is calculated as trivalent, with its 4f electrons held in the core, so their moment and levels are left out. Its PAW file is pslibrary's, regenerated with an added f projector that was set by agreement with VASP.", "The ground state's values with spin–orbit coupling are our DFT code's without it, plus the changes that VASP finds in r²SCAN, since our DFT code can't add it with our PAW files that hold 4f electrons in the core."], "caution": "Some of these results are doubtful; see the notes after them.", "values": {"sites": {"Tb": {"Vzz_1e21_V_per_m2": null}, "Ag": {"Vzz_1e21_V_per_m2": 1.03, "asymmetry": 0.0, "Vzz_axis": "along c (towards a neighbouring Pb)"}, "Pb": {"Vzz_1e21_V_per_m2": 12.6, "asymmetry": 0.0}}}, "structure": {"cell": {"a": 4.776, "c": 7.532}, "sites": [["Tb", "2a", 0, 0, 0], ["Ag", "2b", "1/3", "2/3", 0.1817], ["Pb", "2b", "1/3", "2/3", 0.7809]], "relaxed_in": "r²SCAN", "starting_structure": "a calculated one from the Materials Project"}, "ground_state": {"method": "r²SCAN", "program": "our DFT code", "energy_above_hull_meV_per_atom": 0, "magnetic_order_without_4f_moments": "none"}, "notes_on_the_results": {"notes": ["In 10²¹ V/m², Vzz comes out as −3.33 (asymmetry 0.00) at Tb. That isn't given as a value, since the 4f electrons are frozen as a round shell, which leaves out their own gradient.", "By Löwdin's projections, Ag's d orbitals hold 9.76 electrons, and dxy + dx²−y² − (dxz + dyz)/2 − dz² is −0.04, with z along the axis of Vzz. These counts move charge from anions to cations, so they compare only between sites with like neighbours, and to about 0.03 electron. A positive imbalance makes Vzz more positive, but uneven p orbitals, which aren't counted, often outweigh it.", "At Pb, a coarser mesh of k-points may change the gradient by up to a quarter, or by 0.04 × 10²¹ V/m² where it is small.", "The remaining notes are on the crystal's structure and ground state.", "Learned potentials relaxed some other structures of this formula and put them higher, and DFT didn't calculate them, so one may still be lower."]}, "run_times": {"this_property": ["Our DFT code, r²SCAN single point with electric field gradients, 2 runs (6 atoms): 24 s (1,521 k-points) and 37 s (3,179 k-points) on 4 vCPUs (AMD EPYC).", "Our DFT code, r²SCAN single point (6 atoms, 847 k-points): 15 s on 4 vCPUs (AMD EPYC).", "Together these used 5.1 vCPU-minutes."]}}